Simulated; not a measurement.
{"formula": "Ba2UO5", "space_group": "C2/c", "property": "orbital make-up of the electronic states", "method": {"name": "r²SCAN, with Löwdin's projections of the states", "program": "our DFT code", "known_error": "In our tests on 61 crystals, our DFT code and VASP agreed within 0.05 eV on a centre and 1 point on a share nine times in ten, but another choice of orbitals often changes a share by 10 to 60% of itself, and typically moves a centre by 0.1 eV, or by 0.3 for an early metal's d and 0.7 for a metal's p."}, "notes": ["Our DFT code projects the states on free atoms' orbitals, made orthogonal by Löwdin's method, and our own script averages over energy, so counts and shares are approximate.", "A shell's centre is the mean energy of the middle 80% of its filled states, over all its element's atoms, and its marks are the means around their 10% and 90% points. Its count includes its share of the bonds, so a formally empty shell has one too.", "What a shell has below the lowest energy that is counted, as in the 2s bands of N, O and F, is left out, so its count can be short.", "Energies are from the valence-band top, and states are counted down to −12 eV, or −17 for Ba 5p. A shell may have gaps between its marks, so its centre is a mean and needn't be a level. Weight in a distant band can pull a mark far out, and the centre too.", "In reality the 5f states of U are much changed by spin–orbit coupling and by correlation, which are left out, so their figures are only a rough guide.", "The shares of the highest filled and the lowest empty state are means over any states that are degenerate with them. Those within 0.3 eV can differ, since a flatter band nearby can outweigh that state.", "The rest of the states lies in shells that aren't named, such as most elements' outer s, or in no orbital, as between the atoms. Most metals' empty p shells aren't projected on, so their neighbours' counts and shares take in part of that weight.", "The empty d shell of Ba is projected on for the shares, and not for the counts.", "The d shells of Ba and U are wide enough to take in part of the neighbours' states, so their weight in the filled states can be too high.", "These states are calculated without spin–orbit coupling, which would split Ba 5p.", "The remaining notes are on the crystal's structure and ground state.", "Where empty 5f levels set the gap, that in r²SCAN can be far narrower than a hybrid functional's, and we haven't tested it against measurement.", "With spin–orbit coupling a gap in r²SCAN is usually too narrow, so it needn't be nearer the real one than the gap without."], "values": {"filled_shells": {"Ba 5p": {"electrons_per_atom": 5.9, "centre_eV": -10.51, "lower_mark_eV": -10.9, "upper_mark_eV": -9.5}, "U 6d": {"electrons_per_atom": 1.8, "centre_eV": -2.78, "lower_mark_eV": -4.0, "upper_mark_eV": -2.0}, "U 5f": {"electrons_per_atom": 2.5, "centre_eV": -1.54, "lower_mark_eV": -2.3, "upper_mark_eV": -0.4}, "O 2p": {"electrons_per_atom": 4.8, "centre_eV": -1.71, "lower_mark_eV": -3.0, "upper_mark_eV": -0.4}}, "shares_within_0.3_eV_of_the_valence_band_top_percent": {"O 2p": 78, "U 5f": 10, "Ba 5d": 3, "the rest": 9}, "shares_within_0.3_eV_of_the_conduction_band_bottom_percent": {"U 5f": 98, "Ba 5d": 1}, "shares_of_the_highest_filled_state_percent": {"O 2p": 76, "U 5f": 12, "Ba 5d": 2, "the rest": 11}, "shares_of_the_lowest_empty_state_percent": {"U 5f": 97, "Ba 5d": 2, "O 2p": 1, "the rest": 1}}, "structure": {"cell": {"a": 12.265, "b": 5.998, "c": 8.452, "beta": 109.87}, "sites": [["Ba", "8f", 0.1676, 0.4662, 0.3322], ["U", "4a", 0, 0, 0], ["O", "4e", 0, 0.1138, 0.25], ["O", "8f", 0.1283, 0.2212, 0.0338], ["O", "8f", 0.1298, 0.2352, 0.5932]], "relaxed_in": "r²SCAN", "starting_structure": "a calculated one from the Alexandria database"}, "ground_state": {"method": "r²SCAN", "program": "our DFT code", "energy_above_hull_meV_per_atom": 0, "magnetic_order": "none"}, "notes_on_the_results": {"notes": ["The highest energy at which Ba 5p holds most of the states is −10.06 eV, and the next band begins 6.40 eV above that."]}, "run_times": {"this_property": ["Our DFT code, r²SCAN single point with density of states, 2 runs (16 atoms, 100 k-points, 847-point k-mesh for the density of states): 63 to 93 s each on 16 vCPUs (Intel Xeon).", "Of these, the runs added for the analysis of the shells (methods run: r²SCAN) used 25 vCPU-minutes.", "Of these, the runs added for the analysis of the band edges (methods run: r²SCAN) used 17 vCPU-minutes.", "A calculation may also rest on runs that weren't added for it."]}}